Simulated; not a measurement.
{"formula": "MoN", "space_group": "P6_3/mmc", "property": "surface energy and work function", "of": {"face": "(1 0 -1 1)", "termination": "half a plane of Mo, with Mo at 0.60 Å and N at 0.71 Å beneath it as cut"}, "method": {"name": "r²SCAN on a slab", "program": "dft", "known_error": "In our r²SCAN tests, work functions were 0.2 eV too low on average and up to 0.7 (37 faces of 16 crystals), and five elements' mean surface energies within 21% of measurement; compounds' are untested."}, "notes": ["The surface stress is rough: in our test on one face of a metal, it went from 0.8 to 1.9 N/m with the mesh and the thickness.", "The cut leaves half of one plane on each side, and a face that ends in a whole plane can have very different values.", "The slab is bare and stoichiometric. A learned potential (PET-OMat) chose its cut and starting positions, from which r²SCAN relaxed it. A reconstruction may have been missed, and no other thickness was tried."], "caution": "Some of these results are doubtful; see the notes after them.", "values": {"surface_energy_J_per_m2": 2.14, "work_function_eV": 4.55, "tensile_surface_stress_averaged_over_directions_N_per_m": 4.7, "outer_atoms_move_out_from_slab_middle_A": {"Mo": -0.15}}, "measured": ["Measured on MoN (phase not stated): work function 5.33 eV (capacitor top electrode material)."], "structure": {"cell": {"a": 2.846, "c": 11.391}, "sites": [["Mo", "2a", 0, 0, 0], ["Mo", "2b", 0, 0, 0.25], ["N", "4f", "1/3", "2/3", 0.1301]], "relaxed_in": "r²SCAN", "starting_structure": "a calculated one from the Materials Project", "slab": {"atoms": 80, "thickness_A": 12.0, "surface_cell": {"a": 2.85, "b": 23.31, "gamma": 90.0}}}, "ground_state": {"method": "r²SCAN", "program": "dft", "energy_above_hull_meV_per_atom": 47, "magnetic_order": "none"}, "notes_on_the_results": {"notes": ["Relaxing moves N atoms by up to 1.3 Å, so the values are of a face that has rearranged, and may no longer end as it was cut.", "The cut breaks 27.1 Mo–Mo (2.85 Å) and 27.1 Mo–N (2.14 to 2.21 Å) bonds per nm², for the two new faces together.", "Another cut of this face gives 2.16 J/m², as the mean of its two sides.", "The remaining notes are on the crystal's structure and ground state.", "Another structure of this formula, a measured one (COD 1532798) in space group P6_3mc, lies 14 meV per atom below the crystal."]}, "run_times": {"this_property": ["The learned potential PET-OMat, first guess at the structure, which DFT may not use (8 atoms): 9 s on 4 vCPUs (AMD EPYC).", "The learned potential PET-OMat, screening and relaxations of candidate slabs, 3 runs (at most 112 atoms): from 26 s (1 face) to 3.0 min (14 faces) on 16 vCPUs (AMD EPYC), summing to 4.7 min.", "r²SCAN relaxation in a fixed cell, 4 runs (cell with vacuum): from 2.4 min (16 atoms, 104 k-points, 7 steps) to 38 min (80 atoms, 26 k-points, 14 steps) on 16 vCPUs, summing to 66 min.", "r²SCAN single point, 6 runs: from 10 s (16 atoms, 209 k-points, cell with vacuum) to 4.8 min (80 atoms, 57 k-points, cell with vacuum) on 16 vCPUs, summing to 12 min.", "r²SCAN single point, 2 runs (8 atoms, 2,565 k-points): 88 s to 2.5 min each on 4 vCPUs (Intel Xeon).", "Together these used 22 vCPU-hours.", "These runs were for 4 cuts of its faces together."]}}